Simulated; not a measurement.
{"formula": "NbPdAu", "space_group": "Pnma", "property": "relaxed structure and formation energy", "method": {"name": "r²SCAN", "program": "our DFT code", "known_error": "On alloys and other crystals with few anions or none in our tests, it missed measured formation enthalpies by 0.05 eV per atom and volumes by 1.5% on average. Its competing phases and elements may have used any of our builds. Put on one zero, their energies agreed within 0.13 meV per atom in nine of ten, but about one magnetic run in fifty ended in another state."}, "notes": ["A learned potential took the relaxation's first steps, and DFT finished it. No distortion of lower symmetry was looked for, except any that an order of spins or orbitals brings, so the crystal may be unstable against one.", "The values with spin–orbit coupling rest on a further run, with no atom moved. All the others leave it out. In our tests on six compounds, our DFT code and VASP differed by 0.01 eV per atom on average in the coupling's effect on the formation energy.", "The hull is built from a list of measured and predicted phases of these elements, in the same method. Most of those were relaxed by a learned potential and then loosely by DFT, which in a few left the potential's cell as it was.", "In our tests the cohesive energies of 22 transition metals missed by 0.4 eV per atom on average, and a compound carries its elements' errors in proportion.", "The states at the Fermi level are averaged over about 0.1 eV.", "The formation energy is relative to bcc Nb, fcc Pd (ferromagnetic in r²SCAN, unlike the real metal; the moments lower that metal by about 10 meV per Pd atom) and fcc Au.", "Our list of phases has no other structure of this formula, so none was compared."], "values": {"formation_energy_eV_per_atom": -0.342, "energy_above_hull_meV_per_atom": 0, "cohesive_energy_eV_per_atom": 4.99, "band_gap_eV": 0.0, "states_at_fermi_level_per_eV_per_atom": 0.51, "unenhanced_sommerfeld_coefficient_mJ_per_K2_per_mol_of_atoms": 1.2, "density_g_per_cm3": 13.43, "volume_Å3_per_atom": 16.33, "magnetic_order": "none", "formation_energy_with_spin_orbit_eV_per_atom": -0.365, "band_gap_with_spin_orbit_eV": 0.0, "states_at_fermi_level_with_spin_orbit_per_eV_per_atom": 0.5, "dimensions_of_bonding": 3, "is_polar": false, "nearest_neighbours_Å": {"Nb–Pd": 2.81, "Pd–Au": 2.81}, "neighbours": {"Nb": "5 Pd (1 at 2.81, 2 at 2.82 and 2 at 2.87 Å), 5 Au (2 at 2.83 and 3 at 2.87 Å) and 2 Nb at 2.85 Å [cuboctahedron]", "Pd": "5 Nb (1 at 2.81, 2 at 2.82 and 2 at 2.87 Å), 5 Au at 2.81 to 2.87 Å and 2 Pd at 2.87 Å [cuboctahedron]", "Au": "5 Pd at 2.81 to 2.87 Å, 5 Nb (2 at 2.83 and 3 at 2.87 Å) and 2 Au at 2.87 Å [cuboctahedron]"}, "lowest_mixture_of_other_formulas": [{"formula": "NbPd2Au2", "space_group": "C2/m", "share_of_atoms": 0.556, "formation_energy_eV_per_atom": -0.324, "structure_is_by_analogy": true}, {"formula": "Nb3Au2", "space_group": "I4/mmm", "share_of_atoms": 0.278, "formation_energy_eV_per_atom": -0.193, "structure_is_from": "the Materials Project"}, {"formula": "NbPd2", "space_group": "Immm", "share_of_atoms": 0.167, "formation_energy_eV_per_atom": -0.436, "structure_is_from": "the Materials Project"}], "energy_above_that_mixture_meV_per_atom": -35}, "structure": {"cell": {"a": 5.706, "b": 4.048, "c": 8.484}, "sites": [["Nb", "4c", 0.1221, 0.25, 0.2459], ["Pd", "4c", 0.1248, 0.25, 0.9149], ["Au", "4c", 0.1282, 0.25, 0.5835]], "relaxed_in": "r²SCAN", "before_relaxation": {"source": "a calculated one from the Alexandria database", "space_group": "Pnma", "cell": {"a": 5.799, "b": 4.049, "c": 8.567}, "sites": [["Nb", "4c", 0.1221, 0.25, 0.2461], ["Pd", "4c", 0.125, 0.25, 0.9148], ["Au", "4c", 0.1281, 0.25, 0.584]]}}, "notes_on_the_results": {"notes": ["The relaxed crystal is itself among the listed phases, one from Alexandria.", "No lower state came from starting with parallel or opposed spins."]}, "run_times": {"relaxation_and_ground_state": ["The learned potential PET-MAD, first guess at the structure, which DFT may not use (12 atoms): 12 s on 4 vCPUs (AMD EPYC).", "Our DFT code, r²SCAN single point, 10 runs (12 atoms): from 22 s (180 k-points, light settings) to 67 s (168 k-points, spin-polarised, light settings) on 4 vCPUs (Intel Xeon), summing to 7.0 min.", "Our DFT code, r²SCAN single point, 3 runs (spin-polarised, light settings): from 20 s (12 atoms, 168 k-points) to 32 s (24 atoms, 90 k-points) on 16 vCPUs, summing to 75 s.", "Our DFT code, r²SCAN relaxation (12 atoms, 210 k-points, 6 steps): 23 s on 16 vCPUs (Intel Xeon).", "Our DFT code, r²SCAN single point with band energies (12 atoms, 210 k-points, bands at 225 k-points): 32 s on 16 vCPUs (Intel Xeon).", "Our DFT code, r²SCAN single point with density of states (12 atoms, 108 k-points, 864-point k-mesh for the density of states): 16 s on 16 vCPUs (Intel Xeon).", "Our DFT code, r²SCAN+SOC single point with density of states (12 atoms, 108 k-points, 864-point k-mesh for the density of states): 47 s on 16 vCPUs (Intel Xeon).", "Together these used 80 vCPU-minutes."]}}